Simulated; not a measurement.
{"formula": "BaScPt", "space_group": "P4/nmm", "property": "Bader charges", "method": {"name": "r²SCAN+rVV10, with Bader's analysis of the density", "program": "our DFT code", "known_error": "In our tests on over 100 crystals, our DFT code's and VASP's mean charges of an element differed by 0.01 e in the median, and by about 0.3 e at most, in perchlorates, where our DFT code's match a calculation with all the electrons."}, "notes": ["A Bader charge is not an oxidation state: in a salt it's usually smaller, and in an alloy it also counts how the atoms share the space.", "Our own script averages the atoms' charges, and gives any maximum of the density on a bond between two like atoms of a non-metal or metalloid to those atoms.", "Electrons between the atoms, as in an electride, count as an atom's unless the density has a maximum there.", "The values leave out spin–orbit coupling."], "structure": {"origin_choice": 2, "cell": {"a": 4.468, "c": 9.211}, "sites": [["Ba", "2c", 0.25, 0.25, 0.3297], ["Sc", "2a", 0.75, 0.25, 0], ["Pt", "2c", 0.25, 0.25, 0.8351]], "relaxed_in": "r²SCAN+rVV10", "starting_structure": "a calculated one from the Alexandria database"}, "values": {"mean_charges_e": {"Ba": 1.04, "Sc": 1.48, "Pt": -2.52}, "mean_basin_volumes_Å3": {"Ba": 35.9, "Sc": 12.2, "Pt": 43.8}}, "ground_state": {"method": "r²SCAN+rVV10", "program": "our DFT code", "energy_above_hull_meV_per_atom": 56, "magnetic_order": "none"}, "run_times": {"this_property": ["Our DFT code, r²SCAN+rVV10 single point with Bader charges (6 atoms, 486 k-points): 19 s on 4 vCPUs (AMD EPYC)."]}}